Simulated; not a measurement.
{"formula": "YVO4", "space_group": "Cmcm", "property": "point defect", "of": {"defect": "Si on V's site"}, "method": {"name": "HSE06 supercell at one k-point, with the atoms held where r²SCAN left them after a search in PBEsol, and corrected for its size", "program": "VASP 6.6.1, with our DFT code for the band gap and the permittivities, and pydefect 0.10.1 for the correction"}, "notes": ["Charges from +1 to −1 were calculated, in a supercell of 72 atoms whose images lie 9.7 Å apart. There, at one mean-value k-point, away from Γ, VASP relaxed ten defect structures with PBEsol, and then, with r²SCAN, the best at each charge that the defect held. A relaxation stops, often at its first step in the second functional, once it is predicted to gain under 4 meV more in the first or 8 meV in the second, and that gain is counted. One that runs out of steps may have up to 50 meV left. The size correction (after Kumagai and Oba) uses a static permittivity of 9.8 to 16.8 by axis.", "Each charge's spin was chosen at a k-point that splits degenerate levels, and in PBEsol unless another came close there, so a higher one may be the true one. Only the nearest neighbours are listed, so longer bonds may be left out.", "In such a compound of V, HSE06's gap may be too wide as well as too narrow, and the levels' depths err with it.", "The remaining notes are on the crystal's structure and ground state.", "In our tests on thirteen oxides of pentavalent V, the gap in r²SCAN was from 13% narrower than the measured one to 30% wider, and more often wider."], "caution": "Some of these results are doubtful; see the notes after them.", "values": {"host_band_gap_eV": 4.88, "stable_charges": null, "transition_levels": [{"charges": "+1/0", "above_valence_band_eV": null, "below_conduction_band_eV": null}, {"charges": "0/-1", "above_valence_band_eV": 1.02, "below_conduction_band_eV": 3.86}]}, "structure": {"cell": {"a": 5.781, "b": 8.639, "c": 7.165}, "sites": [["Y", "4a", 0, 0, 0], ["V", "4c", 0, 0.3648, 0.25], ["O", "8f", 0, 0.2555, 0.0582], ["O", "8g", 0.2452, 0.9757, 0.25]], "relaxed_in": "r²SCAN", "starting_structure": "a calculated one from the Open Quantum Materials Database"}, "ground_state": {"method": "r²SCAN", "program": "our DFT code", "energy_above_hull_meV_per_atom": 97, "magnetic_order": "none"}, "notes_on_the_results": {"notes": ["VASP then ran HSE06 on three of the defect's structures and on the perfect cell, with the atoms held. Those are the states that were stable in r²SCAN or might become so, and the hybrid hasn't tested any other charge. The valence-band top is the perfect cell's highest level, moved by r²SCAN's step from its k-point to the true top, and the gap of 4.9 eV is HSE06's by our DFT code.", "The study in r²SCAN has these doubts. At a charge of +1, but for the move of the valence-band top to HSE06's, holes are bound hardly more deeply than in the perfect crystal, if at all, and may lie on the host. So that charge isn't counted. Whether a charge more positive than 0 is stable isn't known, since that turns on an energy that this method can't give. The hybrid ran only on its structures, so a level beside a charge of +1 isn't settled here either.", "As the Fermi level rises through the gap, the defect's charge seems to go from +1 to 0, then −1. (+1/0) isn't settled, and came out 0.97 eV above the valence-band top and 3.91 eV below the conduction-band bottom. (0/−1) lies 1.02 eV above the valence-band top and 3.86 eV below the conduction-band bottom.", "Counting from the valence-band top, the study from r²SCAN's energies, in the same gap, has (+1/0) at 0.90 eV; (0/−1) at 1.22 eV. Not all of that study's levels are settled.", "At a charge of −1, it has 4 O at 1.62 to 1.66 Å, where V had 4 O at 1.67 to 1.76 Å. At a charge of 0, with one unpaired electron and 55% of the atoms' spin on one O, it has 4 O at 1.63 Å, where V had 4 O at 1.67 to 1.76 Å. At a charge of +1, with two unpaired electrons and 73% of the atoms' spin on two O, it has 4 O at 1.60 to 1.66 Å, where V had 4 O at 1.67 to 1.76 Å.", "At a charge of 0, HSE06 leaves a force of 1.8 eV/Å, net of any in the perfect cell, on an atom, so that state might gain up to some tenths of an eV by relaxing.", "The remaining notes are on the crystal's structure and ground state.", "The crystal lies 97 meV per atom above another structure of this formula, a measured one (COD 9009764) in space group I4_1/amd."], "on_the_method": {"known_error": "Only two deep acceptors' levels were checked, which were 0.06 and 0.13 eV deeper than measured."}}, "run_times": {"this_property": ["Our DFT code, r²SCAN single point (12 atoms, 48 k-points): 8 s on 4 vCPUs (Intel Xeon).", "Our DFT code, HSE06 single point with band energies (12 atoms, 32 k-points, bands at 1 k-point): 20 s on 16 vCPUs (AMD EPYC).", "Our DFT code, r²SCAN single point with band energies (12 atoms, 120 k-points, bands at 4 k-points): 14 s on 4 vCPUs (Intel Xeon).", "Our DFT code, r²SCAN DFPT Γ-point phonons, permittivity and Born charges with their ground state (12 atoms, 48 k-points, further k-points of its own for the field's response): 18 s on 16 vCPUs (AMD EPYC).", "pydefect, finite-size charge corrections, 12 runs: 2 to 4 s each on 4 vCPUs (AMD EPYC), summing to 34 s.", "Its runs, timed or not, include those on the perfect crystal, and the semilocal search for the defect's structures."]}}